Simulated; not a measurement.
{"formula": "BaB2O4", "space_group": "R-3c", "property": "phonon spectrum", "method": {"name": "harmonic phonons by finite displacements in r²SCAN", "program": "The DFT code for the forces and phonopy 4.13 for the interpolation, with our own scripts for the force constants and sums", "known_error": "In our tests of r²SCAN on insulators without moments, the highest optical frequency at Γ, without any longitudinal shift, was typically 1.3% from the measured one (91 crystals) and the entropy at 298 K 1.2% (62), with nine in ten within about 6 and 4%, but one soft polar mode was 30% too low."}, "notes": ["The force constants are from frozen waves at 4 distinct wavevectors, on a superlattice that is at least 14 Å across.", "The LO–TO splitting is from Born charges and ε∞ found by perturbation theory with r²SCAN.", "The sums over the modes are given whether or not the crystal survives to each temperature, and leave out anharmonicity and thermal expansion.", "An instability between the calculated wavevectors could be missed, as could a weak one to a uniform strain.", "The Debye temperature is that of a Debye spectrum with the same mean frequency, and can lie far from the usual one, which rests on the sound waves.", "The dispersion's lines are in the reciprocal axes of the conventional cell, and run from Γ up to the wave that doubles the primitive cell. A point with * is interpolated, which is least sure for the lowest branches, and can make a real mode imaginary. At ζ = 0 the longitudinal modes have their shift for that direction. Only the lowest and the highest modes are listed, and … stands for the rest.", "Wavevectors q are in the reciprocal axes of the conventional cell.", "The remaining notes are on the crystal's structure and ground state.", "A real form can lie above another if it is made at high pressure or temperature. DFT can also misrank two forms, as r²SCAN puts rutile above anatase, and hcp Co above bcc.", "The gap in r²SCAN is typically 20 to 30% too narrow, by our tests."], "values": {"has_imaginary_modes": false, "highest_frequency_cm-1": 1536, "optical_frequencies_at_gamma_cm-1": [35, 35, 44, 44, 66, 76, 81, 81, 85, 94, 94, 97, 97, 104, 104, 104, 110, 110, 115, 117, 117, 120, 121, 125, 125, 132, 134, 134, 136, 136, 138, 146, 146, 147, 147, 155, 162, 189, 189, 201, 201, 206, 212, 214, 214, 220, 220, 227, 289, 294, 295, 395, 395, 397, 397, 398, 398, 400, 400, 478, 478, 479, 479, 481, 481, 482, 482, 605, 608, 612, 614, 629, 632, 633, 637, 685, 685, 692, 692, 705, 705, 711, 711, 714, 744, 756, 760, 773, 773, 776, 776, 964, 964, 965, 965, 969, 969, 970, 970, 1118, 1118, 1119, 1119, 1230, 1230, 1238, 1238, 1252, 1252, 1261, 1261, 1406, 1406, 1407, 1407, 1418, 1418, 1419, 1419, 1505, 1513, 1525, 1531], "frequencies_at_zone_boundary_cm-1": {"q = (0, 0, 3/2)": [18, 18, 18, 18, 40, 40, 65, 65, 65, 65, 83, 83, 98, 98, 98, 98, 106, 106, 106, 106, 117, 117, 123, 123, 123, 123, 125, 125, 133, 133, 134, 134, 134, 134, 146, 146, 146, 146, 158, 158, 195, 195, 195, 195, 209, 209, 218, 218, 218, 218, 289, 289, 295, 295, 396, 396, 396, 396, 399, 399, 399, 399, 478, 478, 478, 478, 482, 482, 482, 482, 606, 606, 613, 613, 630, 630, 635, 635, 688, 688, 688, 688, 708, 708, 708, 708, 746, 746, 758, 758, 773, 773, 776, 776, 964, 964, 964, 964, 970, 970, 970, 970, 1118, 1118, 1119, 1119, 1233, 1233, 1233, 1233, 1257, 1257, 1257, 1257, 1407, 1407, 1407, 1407, 1418, 1418, 1418, 1418, 1508, 1508, 1529, 1529], "q = (0, 1/2, 1)": [28, 49, 58, 60, 63, 65, 67, 68, 75, 76, 77, 88, 91, 92, 95, 99, 101, 104, 110, 112, 115, 117, 117, 121, 127, 129, 130, 132, 132, 133, 137, 144, 145, 146, 149, 152, 154, 155, 164, 165, 172, 174, 196, 207, 208, 216, 217, 222, 224, 236, 238, 241, 255, 263, 397, 397, 398, 402, 406, 411, 413, 420, 472, 473, 475, 475, 479, 479, 480, 481, 606, 607, 611, 611, 628, 629, 629, 631, 685, 688, 691, 695, 705, 706, 708, 712, 721, 726, 752, 753, 773, 773, 776, 776, 965, 967, 967, 968, 971, 971, 972, 973, 1118, 1118, 1119, 1119, 1231, 1242, 1243, 1255, 1256, 1269, 1281, 1297, 1406, 1406, 1411, 1414, 1428, 1436, 1450, 1482, 1516, 1518, 1532, 1535], "q = (1/2, 0, 1/2)": [44, 44, 56, 56, 63, 63, 65, 65, 75, 75, 86, 86, 92, 92, 98, 98, 104, 104, 109, 109, 114, 114, 124, 124, 126, 126, 130, 130, 132, 132, 141, 141, 146, 146, 147, 147, 155, 155, 164, 164, 174, 174, 201, 201, 211, 211, 221, 221, 229, 229, 241, 241, 259, 259, 396, 396, 403, 403, 404, 404, 418, 418, 473, 473, 475, 475, 479, 479, 481, 481, 606, 606, 611, 611, 628, 628, 630, 630, 688, 688, 689, 689, 708, 708, 710, 710, 723, 723, 753, 753, 773, 773, 776, 776, 966, 966, 967, 967, 971, 971, 973, 973, 1118, 1118, 1119, 1119, 1236, 1236, 1248, 1248, 1263, 1263, 1291, 1291, 1407, 1407, 1411, 1411, 1429, 1429, 1468, 1468, 1517, 1517, 1534, 1534]}, "dispersion_cm-1": {"(ζ, 0, 0)": {"ζ = 0": [0, 0, 0, 35, 35, 44, 44, 66, 76, 81, 81, 85, 94, 94, 97, 97, 104, 104, 104, 110, 110, 115, 117, 120, "…", 1505, 1509, 1513, 1525, 1531], "ζ = 3/4*": [29, 36, 44, 49, 58, 65, 65, 69, 72, 75, 82, 84, 93, 93, 95, "…", 1470, 1511, 1514, 1530, 1532], "ζ = 3/2": [28, 49, 58, 60, 63, 65, 67, 68, 75, 76, 77, 88, 91, 92, 95, "…", 1482, 1516, 1518, 1532, 1535]}, "(ζ, ζ, 0)": {"ζ = 0": [0, 0, 0, 35, 35, 44, 44, 66, 76, 81, 81, 85, 94, 94, 97, 97, 104, 104, 104, 110, 110, 115, 117, 120, "…", 1505, 1509, 1513, 1525, 1531], "ζ = 1/3*": [41, 44, 45, 49, 62, 65, 69, 74, 76, 79, 82, 82, 92, 93, 94, "…", 1466, 1517, 1517, 1534, 1534], "ζ = 1/2": [28, 49, 58, 60, 63, 65, 67, 68, 75, 76, 77, 88, 91, 92, 95, "…", 1482, 1516, 1518, 1532, 1535]}, "(0, 0, ζ)": {"ζ = 0": [0, 0, 0, 35, 35, 44, 44, 66, 76, 81, 81, 85, 94, 94, 97, 97, 104, 104, 110, 110, 115, 117, 117, 120, 121, "…", 1419, 1419, 1505, 1513, 1525, 1531], "ζ = 3/4*": [9, 9, 21, 28, 28, 53, 53, 57, 75, 75, 80, 85, 97, 97, 98, 98, 104, 104, 109, 109, 115, 119, 119, 119, "…", 1419, 1419, 1506, 1512, 1527, 1531], "ζ = 3/2": [18, 18, 18, 18, 40, 40, 65, 65, 65, 65, 83, 83, 98, 98, 98, 98, 106, 106, 106, 106, 117, 117, 123, 123, 123, 123, 125, 125, 133, 133, 134, 134, 134, 134, 147, 147, 147, 147, 158, 158, 195, 195, 195, 195, 209, 209, "…", 1257, 1257, 1257, 1257, 1407, 1407, 1407, 1407, 1418, 1418, 1418, 1418, 1508, 1508, 1529, 1529]}}, "density_of_states": {"bin_width_cm-1": 100, "percent_of_modes": [13, 21, 9, 2, 10, 0, 10, 10, 0, 6, 0, 3, 6, 0, 6, 3]}, "mean_frequency_cm-1": 562, "mean_frequency_by_element_cm-1": {"Ba": 97, "B": 907, "O": 506}, "debye_temperature_of_the_mean_frequency_K": 1079, "widest_gap_cm-1": 188, "branch_groups": [{"branches": 54, "range_cm-1": [0, 295], "kinetic_energy_percent": {"O": 57, "Ba": 33}}, {"branches": 8, "range_cm-1": [395, 420], "kinetic_energy_percent": {"O": 98}}, {"branches": 8, "range_cm-1": [472, 482], "kinetic_energy_percent": {"O": 79, "B": 21}}, {"branches": 4, "range_cm-1": [605, 615], "kinetic_energy_percent": {"O": 68, "B": 32}}, {"branches": 4, "range_cm-1": [626, 637], "kinetic_energy_percent": {"O": 74, "B": 26}}, {"branches": 4, "range_cm-1": [685, 695], "kinetic_energy_percent": {"B": 86, "O": 14}}, {"branches": 8, "range_cm-1": [705, 760], "kinetic_energy_percent": {"B": 76, "O": 24}}, {"branches": 4, "range_cm-1": [773, 776], "kinetic_energy_percent": {"O": 96}}, {"branches": 8, "range_cm-1": [964, 973], "kinetic_energy_percent": {"O": 87, "B": 13}}, {"branches": 4, "range_cm-1": [1118, 1119], "kinetic_energy_percent": {"B": 52, "O": 48}}, {"branches": 8, "range_cm-1": [1230, 1300], "kinetic_energy_percent": {"B": 67, "O": 33}}, {"branches": 10, "range_cm-1": [1405, 1518], "kinetic_energy_percent": {"B": 72, "O": 28}}, {"branches": 2, "range_cm-1": [1525, 1536], "kinetic_energy_percent": {"B": 75, "O": 25}}], "zero_point_energy_meV_per_atom": 104.6, "vibrational_free_energy_meV_per_atom": {"50 K": 104, "100 K": 102, "200 K": 92, "298 K": 75, "600 K": -5, "1000 K": -159}, "vibrational_entropy_J_per_K_mol_atoms": {"50 K": 2.2, "100 K": 6.4, "200 K": 13.4, "298 K": 18.8, "600 K": 31.3, "1000 K": 42.5}, "isochoric_heat_capacity_J_per_K_mol_atoms": {"50 K": 4.1, "100 K": 8.0, "200 K": 12.2, "298 K": 15.2, "600 K": 20.5, "1000 K": 23.0}, "isochoric_specific_heat_at_298_K_J_per_g_K": 0.476, "mean_on_site_force_constant_N_per_m": {"Ba": 97, "B": 654, "O": 386}, "rms_displacement_along_one_axis_at_298_K_Å": {"Ba": 0.111, "B": 0.113, "O": 0.131}, "rms_displacement_along_one_axis_at_0_K_Å": {"Ba": 0.04, "B": 0.059, "O": 0.066}, "rms_displacement_by_axis_at_298_K_Å": {"Ba": {"c": 0.126, "perpendicular to c": 0.103}, "B": {"c": 0.142, "perpendicular to c": 0.095}, "O": {"c": 0.177, "perpendicular to c": 0.1}}}, "measured": ["Measured on BaB2O4 (β, R3c): heat capacity 111 J/(mol K) (single crystal, 298 K)."], "structure": {"cell": {"a": 7.247, "c": 39.425}, "sites": [["Ba", "6a", 0, 0, 0.25], ["Ba", "12c", 0, 0, 0.1506], ["B", "36f", 0.0347, 0.2115, 0.4621], ["O", "36f", 0.0098, 0.2704, 0.7974], ["O", "36f", 0.0333, 0.2051, 0.5388]], "relaxed_in": "r²SCAN", "starting_structure": "a measured one from the Crystallography Open Database"}, "ground_state": {"method": "r²SCAN", "program": "dft", "energy_above_hull_meV_per_atom": 8, "magnetic_order": "none"}, "notes_on_the_results": {"notes": ["The optical frequencies at Γ are without the shift of the longitudinal modes, which takes none above the highest.", "The zone's boundary is listed only where a wave doubles the cell. The softest mode there has 61% of its kinetic energy on Ba and 29% on O, and moves the atoms mostly perpendicular to c.", "The remaining notes are on the crystal's structure and ground state.", "The crystal lies 8 meV per atom above another structure of this formula, one from our own calculations in space group P2_1/c."]}, "run_times": {"this_property": ["r²SCAN single point (42 atoms, 32 k-points): 26 s on 4 vCPUs (AMD EPYC).", "r²SCAN single point, 97 runs: from 17 s (42 atoms, 32 k-points) to 95 s (84 atoms, 16 k-points) on 16 vCPUs (AMD EPYC), summing to 56 min.", "r²SCAN DFPT permittivity and Born charges with their ground state (42 atoms, 25 k-points, further k-points of its own for the field's response): 28 s on 16 vCPUs (AMD EPYC).", "phonopy, phonon spectrum and thermal properties from given force constants (42 atoms): 12 s on 4 vCPUs (AMD EPYC).", "phonopy, phonon density of states from given force constants (42 atoms): 6 s on 4 vCPUs (AMD EPYC).", "phonopy, phonon dispersion from given force constants (42 atoms): 2 s on 4 vCPUs (AMD EPYC).", "Together these used 15 vCPU-hours."]}}